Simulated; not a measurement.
{"formula": "La6RuIn2", "space_group": "P-62m", "property": "magnetic ground state among collinear orders", "method": {"name": "r²SCAN", "program": "dft", "known_error": "On metals with no moment on V to Ni or in an f shell in our tests, it told rightly whether a magnet has a net moment or is an antiferromagnet in 4 of 7, gave moments to 7 of 18 that have no magnetic order, and made weak magnets' moments several times too large. Its competing phases and elements may have used any of our builds. Put on one zero, their energies agreed within 0.13 meV per atom in nine of ten, but about one magnetic run in fifty ended in another state."}, "notes": ["The moments are spins alone, and a site's is that within a sphere whose radius is about 0.4 of its atom's shortest bond.", "A label such as La1 counts that element's sites, in the structure's order.", "The polarisation is averaged over about 0.1 eV."], "caution": "Some of these results are doubtful; see the notes after them.", "values": {"magnetic_order": "ferromagnetic", "kind_of_order_is_decided_in_this_method": false, "net_moment_μB_per_formula_unit": 1.43, "magnetisation_T": 0.058, "site_moments_μB": {"La1": [0.22, -0.06], "La2": [0.15, 0.04], "In": -0.05}, "spin_polarisation_at_fermi_level_percent": 13}, "structure": {"cell": {"a": 9.088, "c": 4.009}, "sites": [["La", "3f", 0.402, 0, 0], ["La", "3g", 0.7692, 0, 0.5], ["Ru", "1a", 0, 0, 0], ["In", "2d", "1/3", "2/3", 0.5]], "relaxed_in": "r²SCAN", "starting_structure": "a calculated one from the Alexandria database"}, "ground_state": {"method": "r²SCAN", "program": "dft", "energy_above_hull_meV_per_atom": 57}, "notes_on_the_results": {"notes": ["By their coarse meshes of k-points, the list's energies can be several meV off.", "The magnetic order is undecided, since the lowest states are too close to rank with confidence. One of them has opposed spins and no net moment, and the values are for another. DFT often gives a metal weak moments that the real one lacks, so this one's may not be real.", "This is the lowest state found from 12 collinear starts. The list's distances and energies, per magnetic atom, are from rougher runs with fewer k-points, on the structure relaxed from parallel spins. With the two compared states relaxed and with the full k-points, the best other state lies 0.6 meV per magnetic atom higher. The atoms that count as magnetic here are half of the La.", "In its magnetic order, a distortion shifts atoms by up to 0.03 Å, which is averaged out in the structure that is given."]}}